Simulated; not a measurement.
{"formula": "CaLa4Ag5", "space_group": "P4/mmm", "property": "orbital make-up of the electronic states", "method": {"name": "r²SCAN, with Löwdin's projections of the states", "program": "our DFT code", "known_error": "In our tests on 61 crystals, our DFT code and VASP agreed within 0.05 eV on a centre and 1 point on a share nine times in ten, but another choice of orbitals often changes a share by 10 to 60% of itself, and typically moves a centre by 0.1 eV, or by 0.3 for an early metal's d and 0.7 for a metal's p."}, "notes": ["Our DFT code projects the states on free atoms' orbitals, made orthogonal by Löwdin's method, and our own script averages over energy, so counts and shares are approximate.", "A shell's centre is the mean energy of the middle 80% of its filled states, over all its element's atoms, and its marks are the means around their 10% and 90% points. Its count includes its share of the bonds, so a formally empty shell has one too.", "Energies are from the Fermi level, and states are counted down to −12 eV, or −17 for La 5d. A shell may have gaps between its marks, so its centre is a mean and needn't be a level. Weight in a distant band can pull a mark far out, and the centre too.", "Densities of states are of both spins, and are converged to about 5%, except beside narrow peaks and in dips. Those at the Fermi level are averaged over about 0.1 eV, so beside a steep edge they take in its tail.", "The rest of the states lies in shells that aren't named, such as most elements' outer s, or in no orbital, as between the atoms. Most metals' empty p shells aren't projected on, so their neighbours' counts and shares take in part of that weight.", "The empty d shell of Ca is projected on for the shares, and not for the counts.", "The d shells of Ca and La are wide enough to take in part of the neighbours' states, so their weight in the filled states and at the Fermi level can be too high.", "The f shell of La is empty in the free atom, so its count is mixed in from other states, and its weight in the filled states and at the Fermi level depends much on the projection."], "values": {"filled_shells": {"La 5d": {"electrons_per_atom": 2.3, "centre_eV": -1.72, "lower_mark_eV": -4.9, "upper_mark_eV": -0.2}, "La 4f": {"electrons_per_atom": 0.1, "centre_eV": -1.52, "lower_mark_eV": -5.1, "upper_mark_eV": -0.1}, "Ag 4d": {"electrons_per_atom": 9.8, "centre_eV": -5.04, "lower_mark_eV": -5.3, "upper_mark_eV": -4.7}}, "states_at_the_fermi_level_per_eV_per_atom": 0.76, "mean_states_per_eV_per_atom_in_ranges_from_the_fermi_level": {"−1.5 to 0 eV": 0.58, "−0.3 to 0 eV": 0.79, "0 to 0.3 eV": 0.99, "0 to 1.5 eV": 1.2}, "shares_at_the_fermi_level_percent": {"La 5d": 59, "La 4f": 6, "Ca 3d": 6, "Ag 4d": 4, "the rest": 24}, "states_at_the_fermi_level_per_eV_per_atom_of_its_element": {"Ca 3d": 0.48, "La 5d": 1.12, "La 4f": 0.12, "Ag 4d": 0.064}}, "structure": {"cell": {"a": 3.776, "c": 19.145}, "sites": [["Ca", "1a", 0, 0, 0], ["La", "2g", 0, 0, 0.196], ["La", "2g", 0, 0, 0.3992], ["Ag", "1d", 0.5, 0.5, 0.5], ["Ag", "2h", 0.5, 0.5, 0.0969], ["Ag", "2h", 0.5, 0.5, 0.2971]], "relaxed_in": "r²SCAN", "starting_structure": "a calculated one from the Alexandria database"}, "ground_state": {"method": "r²SCAN", "program": "our DFT code", "energy_above_hull_meV_per_atom": 18, "magnetic_order": "none"}, "notes_on_the_results": {"notes": ["Within 1.5 eV of the Fermi level the density of states, per eV and atom and averaged over about 0.1 eV, is highest (2.63) at the upper end of that range. Within 1.5 eV of the Fermi level it is lowest (0.15) at the lower end of that range."]}, "run_times": {"this_property": ["Our DFT code, r²SCAN single point with density of states, 2 runs (10 atoms, 300 k-points, 1,156-point k-mesh for the density of states): 25 to 31 s each on 16 vCPUs (AMD EPYC).", "Of these, the runs added for the analysis of the shells (methods run: r²SCAN) used 8.3 vCPU-minutes.", "Of these, the runs added for the analysis of the Fermi level (methods run: r²SCAN) used 6.7 vCPU-minutes.", "A calculation may also rest on runs that weren't added for it."]}}